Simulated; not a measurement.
{"formula": "K3Ta2AsS11", "space_group": "Cc", "property": "the band gap in LAK, TASK, mTASK or HLE17, semilocal stand-ins for a hybrid", "method": {"name": "a meta-GGA made for gaps, starting from the crystal as relaxed in r²SCAN", "program": "VASP 6.6.1", "settings": {"functional": "HLE17"}, "run_in": "HLE17", "in_general": "Each meta-GGA is self-consistent on the ground state's structure and magnetic order, without spin–orbit coupling. Against measured gaps, our mean signed errors for s–p semiconductors and for insulators over 4.5 eV were: TASK +0.1 and −0.5 eV, mTASK +0.4 and +0.5, LAK −0.2 and −2.4, HLE17 −0.3 and −1.7, and r²SCAN −0.6 and −2.5. All were low for oxides with empty d shells, and TASK averaged −0.7 in oxides and fluorides. VASP gives the levels, and our own scripts find the band edges. Any check in GPAW calls Libxc through a wrapper of our own for LAK and HLE17, and makes some of its PAW files afresh.", "caveats": ["HLE17's authors scaled its exchange and correlation empirically, partly to match semiconductors' measured band gaps, and this crystal may have been among those used."]}, "structure": {"cell": {"a": 14.444, "b": 12.679, "c": 9.607, "beta": 99.81}, "sites": [["K", "4a", 0, 0.0661, 0], ["K", "4a", 0.1236, 0.413, 0.7592], ["K", "4a", 0.2455, 0.0709, 0.6598], ["Ta", "4a", 0.1998, 0.23, 0.2801], ["Ta", "4a", 0.3892, 0.2914, 0.098], ["As", "4a", 0.4626, 0.1496, 0.8344], ["S", "4a", 0.0368, 0.1667, 0.6865], ["S", "4a", 0.0974, 0.3024, 0.0721], ["S", "4a", 0.1176, 0.3488, 0.4263], ["S", "4a", 0.1327, 0.0803, 0.3324], ["S", "4a", 0.2048, 0.2047, 0.0263], ["S", "4a", 0.3028, 0.4562, 0.0386], ["S", "4a", 0.3077, 0.4066, 0.2444], ["S", "4a", 0.3315, 0.2506, 0.4795], ["S", "4a", 0.3668, 0.1666, 0.3103], ["S", "4a", 0.4001, 0.3104, 0.844], ["S", "4a", 0.4066, 0.0993, 0.0324]], "relaxed_in": "r²SCAN", "starting_structure": "a measured one from the Crystallography Open Database"}, "values": {"band_gap_in_HLE17_in_eV": 2.23, "excess_of_the_least_direct_gap_over_the_band_gap_in_HLE17_in_eV": 0.02}, "notes_on_the_results": {"notes": ["Band gap in HLE17, by VASP, on the structure that r²SCAN gave: 2.23 eV, indirect, from a point near k = (0, 0.67, 0) to a point near k = (0.81, 0.06, −0.57). The least direct gap is 2.25 eV, at a point near k = (0.6, 0.07, 0.4). Here k is in the reciprocal axes of the conventional cell.", "Band gap in r²SCAN itself, by our DFT code in the ground state: 2.13 eV, indirect, from the zone-boundary point k = (1, 0, 0) to a point near k = (0.86, 0, −0.58)."]}, "run_times": {"this_calculation": ["VASP, HLE17 ground state and band-edge search (34 atoms, 12 k-points): 37 min on 16 vCPUs (Intel Xeon)."]}}